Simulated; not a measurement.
{"formula": "C13H12N4O9S", "space_group": "P-1", "property": "electric field gradients and quadrupole couplings", "method": {"name": "r²SCAN+rVV10", "program": "dft", "known_error": "In our tests on 74 crystals, 83 quadrupole couplings of various elements lay typically 10% from the measured ones, and within 25% four times in five, though small ones can be far off."}, "notes": ["The gradients are for atoms at rest. Vzz is the tensor's principal value of largest size. A coupling is the size of eQVzz/h, for the isotope's tabulated quadrupole moment Q (Stone, IAEA, INDC(NDS)-0833, 2021). A site's number counts its element's sites in the structure's order.", "Our tests had no ²H, and no ¹⁴N in a molecule. Where water or a CH₃, NH₃ or NH₄ group turns, a measured coupling is an average, and can be far smaller.", "The remaining notes are on the crystal's structure and ground state.", "In a crystal of molecules, the gap in r²SCAN+rVV10 was typically 35 to 45% narrower than by G₀W₀ in our tests."], "caution": "Some of these results are doubtful; see the notes after them.", "structure": {"cell": {"a": 6.853, "b": 9.097, "c": 12.14, "alpha": 89.45, "beta": 100.8, "gamma": 96.17}, "sites": [["C", "2i", 0.031, 0.1257, 0.384], ["C", "2i", 0.048, 0.7938, 0.542], ["C", "2i", 0.094, 0.9768, 0.6874], ["C", "2i", 0.1921, 0.3454, 0.1511], ["C", "2i", 0.2382, 0.3876, 0.9499], ["C", "2i", 0.2304, 0.4466, 0.059], ["C", "2i", 0.2522, 0.8167, 0.5429], ["C", "2i", 0.2659, 0.4963, 0.8659], ["C", "2i", 0.249, 0.5967, 0.0795], ["C", "2i", 0.2878, 0.646, 0.8874], ["C", "2i", 0.277, 0.6951, 0.9937], ["C", "2i", 0.2966, 1.0029, 0.687], ["C", "2i", 0.3765, 0.9208, 0.6139], ["H", "2i", 0.0474, 0.2862, 0.5146], ["H", "2i", 0.0668, 0.0202, 0.1869], ["H", "2i", 0.109, 0.1252, 0.8206], ["H", "2i", 0.1006, 0.8796, 0.2746], ["H", "2i", 0.1883, 0.1464, 0.3813], ["H", "2i", 0.2112, 0.1924, 0.0486], ["H", "2i", 0.2197, 0.5009, 0.3707], ["H", "2i", 0.241, 0.6378, 0.1619], ["H", "2i", 0.3005, 0.49, 0.5124], ["H", "2i", 0.3095, 0.7238, 0.8217], ["H", "2i", 0.3921, 0.0838, 0.7431], ["H", "2i", 0.5346, 0.9376, 0.6128], ["O", "2i", 0.1791, 0.3352, 0.7156], ["O", "2i", 0.1615, 0.3882, 0.2403], ["O", "2i", 0.188, 0.2017, 0.1294], ["O", "2i", 0.2272, 0.2488, 0.9333], ["O", "2i", 0.3001, 0.9356, 0.9349], ["O", "2i", 0.2932, 0.7738, 0.3356], ["O", "2i", 0.2861, 0.8942, 0.1094], ["O", "2i", 0.3746, 0.5347, 0.6992], ["O", "2i", 0.433, 0.2756, 0.5101], ["N", "2i", -0.0055, 0.9448, 0.2335], ["N", "2i", 0.241, 0.5526, 0.4472], ["N", "2i", 0.274, 0.4518, 0.7529], ["N", "2i", 0.2895, 0.8517, 0.0139], ["S", "2i", 0.355, 0.7167, 0.4477]], "relaxed_in": "r²SCAN+rVV10", "starting_structure": "a measured one from the Crystallography Open Database"}, "values": {"sites": {"C1": {"Vzz_1e21_V_per_m2": 2.93, "asymmetry": 0.16}, "C2": {"Vzz_1e21_V_per_m2": 3.27, "asymmetry": 0.26}, "C3": {"Vzz_1e21_V_per_m2": -3.29, "asymmetry": 0.39}, "C4": {"Vzz_1e21_V_per_m2": 3.27, "asymmetry": 0.87}, "C5": {"Vzz_1e21_V_per_m2": 3.22, "asymmetry": 0.5}, "C6": {"Vzz_1e21_V_per_m2": 1.11, "asymmetry": 0.95}, "C7": {"Vzz_1e21_V_per_m2": -2.21, "asymmetry": 0.14}, "C8": {"Vzz_1e21_V_per_m2": 2.75, "asymmetry": 0.57}, "C9": {"Vzz_1e21_V_per_m2": 4.08, "asymmetry": 0.25}, "C10": {"Vzz_1e21_V_per_m2": 3.84, "asymmetry": 0.2}, "C11": {"Vzz_1e21_V_per_m2": 2.62, "asymmetry": 0.74}, "C12": {"Vzz_1e21_V_per_m2": 2.92, "asymmetry": 0.18}, "C13": {"Vzz_1e21_V_per_m2": 2.98, "asymmetry": 0.16}, "H1": {"Vzz_1e21_V_per_m2": 2.82, "asymmetry": 0.06, "isotope": "2H", "quadrupole_coupling_size_MHz": 0.195, "highest_NQR_line_MHz": 0.149}, "H2": {"Vzz_1e21_V_per_m2": 2.85, "asymmetry": 0.03, "isotope": "2H", "quadrupole_coupling_size_MHz": 0.197, "highest_NQR_line_MHz": 0.149}, "H3": {"Vzz_1e21_V_per_m2": 2.53, "asymmetry": 0.06, "isotope": "2H", "quadrupole_coupling_size_MHz": 0.175, "highest_NQR_line_MHz": 0.134}, "H4": {"Vzz_1e21_V_per_m2": 2.53, "asymmetry": 0.04, "isotope": "2H", "quadrupole_coupling_size_MHz": 0.175, "highest_NQR_line_MHz": 0.133}, "H5": {"Vzz_1e21_V_per_m2": 2.88, "asymmetry": 0.07, "isotope": "2H", "quadrupole_coupling_size_MHz": 0.199, "highest_NQR_line_MHz": 0.153}, "H6": {"Vzz_1e21_V_per_m2": 1.87, "asymmetry": 0.26, "isotope": "2H", "quadrupole_coupling_size_MHz": 0.129, "highest_NQR_line_MHz": 0.105}, "H7": {"Vzz_1e21_V_per_m2": 3.11, "asymmetry": 0.18, "isotope": "2H", "quadrupole_coupling_size_MHz": 0.215, "highest_NQR_line_MHz": 0.171}, "H8": {"Vzz_1e21_V_per_m2": 2.7, "asymmetry": 0.02, "isotope": "2H", "quadrupole_coupling_size_MHz": 0.187, "highest_NQR_line_MHz": 0.141}, "H9": {"Vzz_1e21_V_per_m2": 3.38, "asymmetry": 0.15, "isotope": "2H", "quadrupole_coupling_size_MHz": 0.234, "highest_NQR_line_MHz": 0.184}, "H10": {"Vzz_1e21_V_per_m2": 2.79, "asymmetry": 0.03, "isotope": "2H", "quadrupole_coupling_size_MHz": 0.193, "highest_NQR_line_MHz": 0.146}, "H11": {"Vzz_1e21_V_per_m2": 2.82, "asymmetry": 0.07, "isotope": "2H", "quadrupole_coupling_size_MHz": 0.195, "highest_NQR_line_MHz": 0.15}, "H12": {"Vzz_1e21_V_per_m2": 2.94, "asymmetry": 0.05, "isotope": "2H", "quadrupole_coupling_size_MHz": 0.203, "highest_NQR_line_MHz": 0.155}, "O1": {"Vzz_1e21_V_per_m2": -22.5, "asymmetry": 0.65, "isotope": "17O", "quadrupole_coupling_size_MHz": 13.9, "highest_NQR_line_MHz": 3.9}, "O2": {"Vzz_1e21_V_per_m2": -14.2, "asymmetry": 0.19, "isotope": "17O", "quadrupole_coupling_size_MHz": 8.81, "highest_NQR_line_MHz": 2.62}, "O3": {"Vzz_1e21_V_per_m2": 11.5, "asymmetry": 0.27, "isotope": "17O", "quadrupole_coupling_size_MHz": 7.13, "highest_NQR_line_MHz": 2.11}, "O4": {"Vzz_1e21_V_per_m2": -12.2, "asymmetry": 0.85, "isotope": "17O", "quadrupole_coupling_size_MHz": 7.56, "highest_NQR_line_MHz": 2.05}, "O5": {"Vzz_1e21_V_per_m2": -22.0, "asymmetry": 0.71, "isotope": "17O", "quadrupole_coupling_size_MHz": 13.6, "highest_NQR_line_MHz": 3.77}, "O6": {"Vzz_1e21_V_per_m2": 12.8, "asymmetry": 0.13, "isotope": "17O", "quadrupole_coupling_size_MHz": 7.9, "highest_NQR_line_MHz": 2.36}, "O7": {"Vzz_1e21_V_per_m2": -22.0, "asymmetry": 0.73, "isotope": "17O", "quadrupole_coupling_size_MHz": 13.6, "highest_NQR_line_MHz": 3.76}, "O8": {"Vzz_1e21_V_per_m2": -21.7, "asymmetry": 0.72, "isotope": "17O", "quadrupole_coupling_size_MHz": 13.4, "highest_NQR_line_MHz": 3.72}, "O9": {"Vzz_1e21_V_per_m2": 11.5, "asymmetry": 0.09, "isotope": "17O", "quadrupole_coupling_size_MHz": 7.11, "highest_NQR_line_MHz": 2.13}, "N1": {"Vzz_1e21_V_per_m2": 2.56, "asymmetry": 0.38, "Vzz_axis": "towards a neighbouring C", "isotope": "14N", "quadrupole_coupling_size_MHz": 1.26, "highest_NQR_line_MHz": 1.07}, "N2": {"Vzz_1e21_V_per_m2": -9.09, "asymmetry": 0.47, "Vzz_axis": "at 72° to the line to its nearest atom, an H", "isotope": "14N", "quadrupole_coupling_size_MHz": 4.49, "highest_NQR_line_MHz": 3.9}, "N3": {"Vzz_1e21_V_per_m2": -2.1, "asymmetry": 0.33, "Vzz_axis": "at 61° to its shortest bond (to O)", "isotope": "14N", "quadrupole_coupling_size_MHz": 1.04, "highest_NQR_line_MHz": 0.863}, "N4": {"Vzz_1e21_V_per_m2": -2.26, "asymmetry": 0.17, "Vzz_axis": "at 61° to its shortest bond (to O)", "isotope": "14N", "quadrupole_coupling_size_MHz": 1.12, "highest_NQR_line_MHz": 0.886}, "S": {"Vzz_1e21_V_per_m2": 2.65, "asymmetry": 0.53, "isotope": "33S", "quadrupole_coupling_size_MHz": 4.44, "highest_NQR_line_MHz": 2.32}}}, "ground_state": {"method": "r²SCAN+rVV10", "program": "dft", "energy_above_hull_meV_per_atom": 358, "magnetic_order": "none"}, "notes_on_the_results": {"notes": ["By Löwdin's projections, N1's p orbital along the axis of Vzz holds 1.26 electrons, and the two across it 1.42 each on average; N2's p orbital along the axis of Vzz holds 1.78 electrons, and the two across it 1.30 each on average; N4's p orbital along the axis of Vzz holds 1.13 electrons, and the two across it 1.06 each on average. These counts move charge from anions to cations, so they compare only between sites with like neighbours, and to about 0.03 electron. In our tests such counts followed large changes of a gradient, but not always those of about 10%.", "Where the asymmetry is near 1, Vzz's sign and axis say little.", "The remaining notes are on the crystal's structure and ground state.", "Its volume ends 5% smaller than in the measured structure from which it began. The calculation leaves out thermal and zero-point expansion."]}, "run_times": {"this_property": ["r²SCAN+rVV10 single point with electric field gradients (78 atoms, 60 k-points): 66 s on 16 vCPUs (Intel Xeon).", "r²SCAN+rVV10 single point (78 atoms, 60 k-points): 79 s on 16 vCPUs (Intel Xeon).", "Together these used 39 vCPU-minutes."]}}